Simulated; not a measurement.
{"formula": "ErCdGa", "space_group": "P-62m", "property": "Bader charges", "method": {"name": "r²SCAN, with Bader's analysis of the density", "program": "our DFT code", "known_error": "In our tests on ten compounds of lanthanides with 4f in the core, our DFT code's charge on the lanthanide was 0.03 to 0.08 e higher than VASP's, and no other element's differed by more."}, "notes": ["Sites are numbered by element in the order of the structure's list, and are given only where an element's atoms differ by 0.05 e or more.", "A Bader charge is not an oxidation state: in a salt it's usually smaller, and in an alloy it also counts how the atoms share the space.", "Our own script averages the atoms' charges, and gives any maximum of the density on a bond between two like atoms of a non-metal or metalloid to those atoms.", "Electrons between the atoms, as in an electride, count as an atom's unless the density has a maximum there.", "The remaining notes are on the crystal's structure and ground state.", "Er is calculated as trivalent, with its 4f electrons held in the core, so their moment and levels are left out. Its PAW file is pslibrary's, regenerated with an added f projector that was set by agreement with VASP."], "structure": {"cell": {"a": 7.146, "c": 4.347}, "sites": [["Er", "3f", 0.4252, 0, 0], ["Cd", "3g", 0.7508, 0, 0.5], ["Ga", "1a", 0, 0, 0], ["Ga", "2d", "1/3", "2/3", 0.5]], "relaxed_in": "r²SCAN", "starting_structure": "a calculated one from the Materials Project"}, "values": {"mean_charges_e": {"Er": 1.49, "Cd": -0.39, "Ga": -1.1}, "charges_of_unlike_sites_e": {"Ga1": -0.8, "Ga2": -1.25}, "mean_basin_volumes_Å3": {"Er": 17.7, "Cd": 22.6, "Ga": 23.8}}, "ground_state": {"method": "r²SCAN", "program": "our DFT code", "energy_above_hull_meV_per_atom": 0, "magnetic_order_without_4f_moments": "none"}, "notes_on_the_results": {"notes": ["The remaining notes are on the crystal's structure and ground state.", "An estimate puts this formula's other structure higher. It rests on a stored DFT result in VASP's r²SCAN, shifted by a fit to the scale of our DFT code's r²SCAN. Only the shift depends on a structure that a learned potential relaxed."]}, "run_times": {"this_property": ["Our DFT code, r²SCAN single point with Bader charges (9 atoms, 588 k-points): 46 s on 4 vCPUs (Intel Xeon)."]}}